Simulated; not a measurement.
{"formula": "AgBi4S7", "space_group": "Cm", "property": "orbital make-up of the electronic states", "method": {"name": "r²SCAN+rVV10, with Löwdin's projections of the states", "program": "our DFT code", "known_error": "In our tests on 61 crystals, our DFT code and VASP agreed within 0.05 eV on a centre and 1 point on a share nine times in ten, but another choice of orbitals often changes a share by 10 to 60% of itself, and typically moves a centre by 0.1 eV, or by 0.3 for an early metal's d and 0.7 for a metal's p."}, "notes": ["Our DFT code projects the states on free atoms' orbitals, made orthogonal by Löwdin's method, and our own script averages over energy, so counts and shares are approximate.", "A shell's centre is the mean energy of the middle 80% of its filled states, over all its element's atoms, and its marks are the means around their 10% and 90% points. Its count includes its share of the bonds, so a formally empty shell has one too.", "Energies are from the Fermi level, and states are counted down to −12 eV, or −17 for Bi 6s, Bi 6p and S 3p. A shell may have gaps between its marks, so its centre is a mean and needn't be a level. Weight in a distant band can pull a mark far out, and the centre too.", "Densities of states are of both spins, and are converged to about 5%, except beside narrow peaks and in dips. Those at the Fermi level are averaged over about 0.1 eV, so beside a steep edge they take in its tail.", "The rest of the states lies in shells that aren't named, such as most elements' outer s, or in no orbital, as between the atoms. Most metals' empty p shells aren't projected on, so their neighbours' counts and shares take in part of that weight.", "These states are calculated without spin–orbit coupling, which would split Bi 6p."], "structure": {"cell": {"a": 13.027, "b": 3.975, "c": 11.762, "beta": 105.43}, "sites": [["Ag", "2a", 0, 0, 0], ["Bi", "2a", 0.0961, 0, 0.4267], ["Bi", "2a", 0.2437, 0, 0.8641], ["Bi", "2a", 0.4074, 0, 0.5913], ["Bi", "2a", 0.7652, 0, 0.1775], ["S", "2a", 0.06, 0, 0.6441], ["S", "2a", 0.1242, 0, 0.1955], ["S", "2a", 0.3762, 0, 0.075], ["S", "2a", 0.4396, 0, 0.3767], ["S", "2a", 0.6328, 0, 0.96], ["S", "2a", 0.7548, 0, 0.4769], ["S", "2a", 0.8687, 0, 0.8071]], "relaxed_in": "r²SCAN+rVV10", "starting_structure": "a calculated one from the Alexandria database"}, "values": {"filled_shells": {"Ag 4d": {"electrons_per_atom": 9.6, "centre_eV": -3.83, "lower_mark_eV": -5.0, "upper_mark_eV": -2.0}, "Bi 6s": {"electrons_per_atom": 1.9, "centre_eV": -10.23, "lower_mark_eV": -13.9, "upper_mark_eV": -3.5}, "Bi 6p": {"electrons_per_atom": 2.2, "centre_eV": null, "lower_mark_eV": null, "upper_mark_eV": -1.9}, "S 3p": {"electrons_per_atom": 4.7, "centre_eV": -2.56, "lower_mark_eV": -5.4, "upper_mark_eV": -0.7}}, "states_at_the_fermi_level_per_eV_per_atom": 0.36, "mean_states_per_eV_per_atom_in_ranges_from_the_fermi_level": {"−1.5 to 0 eV": 0.64, "−0.3 to 0 eV": 0.31, "0 to 0.3 eV": 0.27, "0 to 1.5 eV": 0.059}, "shares_at_the_fermi_level_percent": {"S 3p": 70, "Ag 4d": 17, "Bi 6s": 4, "Bi 6p": 4, "the rest": 4}, "states_at_the_fermi_level_per_eV_per_atom_of_its_element": {"Ag 4d": 0.71, "Bi 6s": 0.048, "Bi 6p": 0.046, "S 3p": 0.43}}, "ground_state": {"method": "r²SCAN+rVV10", "program": "our DFT code", "energy_above_hull_meV_per_atom": 46, "magnetic_order": "none"}, "notes_on_the_results": {"notes": ["Part of Bi 6p lies far down, among the s bands, which pull its lower mark down to −12.5 eV, and can pull its centre too, which comes out at −4.52 eV, so neither is given as a value.", "Within 1.5 eV of the Fermi level the density of states, per eV and atom and averaged over about 0.1 eV, is highest (0.91) at −1.35 eV. Unaveraged, it is under 0.002, as in a gap or a very light band, from about +0.42 to +1.27 eV.", "The remaining notes are on the crystal's structure and ground state.", "The ground state's Fermi level lies about 0.4 eV below a gap of about 0.9 eV, with 1 hole between them for every 12 atoms."]}, "run_times": {"this_property": ["Our DFT code, r²SCAN+rVV10 single point with density of states (12 atoms, 243 k-points, 1,734-point k-mesh for the density of states): 2.0 min on 16 vCPUs (AMD EPYC)."]}}